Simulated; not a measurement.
{"formula": "Li3Nd2YSe6", "space_group": "C2/m", "property": "effective masses", "method": {"name": "r²SCAN without spin–orbit coupling or phonons, as the bare bands' conductivity masses, averaged over each edge's carriers at 300 K", "program": "Our DFT code and BoltzTraP2 26.3.1", "known_error": "We have no test with 4f electrons in the core, and in our tests against HSE06 with spin–orbit coupling, r²SCAN's mean masses were 8% off for the electrons of 12 semiconductors and 13% off for the holes of nine, which were mostly too light."}, "notes": ["A carrier's mass is the harmonic mean over directions.", "The distance to the next band is the least at one k-point, among the states within 0.1 eV of the edge.", "Real 4f levels, which are left out, can lie within the gap, and then take the place of a band edge.", "Coordinates of k are in the reciprocal axes of the conventional cell.", "The remaining notes are on the crystal's structure and ground state.", "Nd is calculated as trivalent, with its 4f electrons held in the core, so their moment and levels are left out. Its PAW file is pslibrary's, regenerated with an added f projector that was set by agreement with VASP.", "The gap in r²SCAN is typically 20 to 30% too narrow, by our tests."], "structure": {"cell": {"a": 7.198, "b": 12.473, "c": 6.948, "beta": 110.12}, "sites": [["Li", "2a", 0, 0, 0], ["Li", "4g", 0, 0.3381, 0], ["Nd", "4h", 0, 0.1671, 0.5], ["Y", "2d", 0, 0.5, 0.5], ["Se", "4i", 0.2592, 0, 0.7545], ["Se", "8j", 0.2477, 0.3375, 0.7563]], "relaxed_in": "r²SCAN", "starting_structure": "a calculated one from the Alexandria database"}, "values": {"electron_mass_mₑ": 0.45, "electron_masses_by_direction_mₑ": {"along b": 0.43, "along a": 0.43, "normal to the ab plane": 0.52}, "electron_density_of_states_mass_mₑ": 1.1, "effective_density_of_conduction_states_at_300_K_per_cm3": 3.1e+19, "conduction_bottom_at": "zone-boundary point k = (0, 1, 0)", "distance_to_the_next_conduction_band_eV": 0.51, "hole_mass_mₑ": 0.76, "hole_masses_by_direction_mₑ": {"normal to the ab plane": 0.34, "along b": 1.9, "along a": 1.9}, "hole_density_of_states_mass_mₑ": 1.6, "effective_density_of_valence_states_at_300_K_per_cm3": 5.1e+19, "valence_top_at": "Γ", "distance_to_the_next_valence_band_eV": 0.12}, "ground_state": {"method": "r²SCAN", "program": "our DFT code", "energy_above_hull_meV_per_atom": 2, "magnetic_order_without_4f_moments": "none"}, "run_times": {"this_property": ["Our DFT code, r²SCAN single point with band energies, 6 runs (12 atoms, 36 k-points): from 7 s (bands at 64 k-points) to 26 s (bands at 296 k-points) on 16 vCPUs (Intel Xeon), summing to 1.7 min.", "BoltzTraP2, band interpolation and Boltzmann transport (12 atoms, 5 bands, 722 irreducible k-points): 30 s on 4 vCPUs (AMD EPYC).", "Together these used 29 vCPU-minutes."]}}